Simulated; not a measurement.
{"formula": "CaV2O5", "space_group": "Pmmn", "property": "quasiparticle band gap", "method": {"name": "G₀W₀ from r²SCAN, without phonons or spin–orbit coupling, but for the values that name the coupling", "program": "VASP 6.6.1", "known_error": "In our tests on 16 magnetic insulators of 3d metals, G₀W₀ from r²SCAN missed the measured gap, mostly an optical one, by 0.35 eV on average and by 1.1 at worst, and was usually too narrow."}, "notes": ["The d orbitals of V are filled as in the ground state, but neither r²SCAN nor G₀W₀ has a U.", "Excitations within a partly filled d shell can absorb light far below this gap.", "VASP gives the quasiparticle levels, in the ground state's magnetic order, and our own scripts extrapolate them in k-points and basis and interpolate them between k-points.", "Coordinates of k are in the reciprocal axes of the conventional cell.", "The remaining notes are on the crystal's structure and ground state.", "r²SCAN+U can choose the wrong magnetic order, or give one to a crystal that really has none.", "A U can give moments to a compound with one d electron that really has none, as it does the metal SrVO₃, and VO₂, whose ions really pair."], "caution": "Some of these results are doubtful; see the notes after them.", "values": {"band_gap_eV": 2.66, "gap_type": "direct, or nearly so", "valence_top_at": "near k = (0.46, 0.37, 0.5)", "conduction_bottom_at": "near k = (0.46, 0.37, 0.5)", "least_direct_gap_eV": 2.66, "numerical_error_eV": 0.1, "band_gap_with_spin_orbit_eV": 2.66, "band_gap_in_r²SCAN_eV": 1.18, "quasiparticle_weight_at_valence_top": 0.69, "quasiparticle_weight_at_conduction_bottom": 0.7}, "structure": {"origin_choice": 2, "cell": {"a": 3.57, "b": 11.334, "c": 4.943}, "sites": [["Ca", "2a", 0.25, 0.25, 0.1525], ["V", "4e", 0.25, 0.5966, 0.3878], ["O", "2b", 0.25, 0.75, 0.5463], ["O", "4e", 0.25, 0.0745, 0.4644], ["O", "4e", 0.25, 0.6242, 0.0601]], "relaxed_in": "r²SCAN+U (U = 1 eV on V)", "starting_structure": "a calculated one from the Materials Project"}, "ground_state": {"method": "r²SCAN+U", "program": "our DFT code", "energy_above_hull_meV_per_atom": 0, "band_gap_eV": 1.69, "magnetic_order": "antiferromagnetic"}, "notes_on_the_results": {"notes": ["Other k-points, in another valley or along a flat band, lie so near an edge in energy that whether the gap is direct is too close to tell.", "By their charge within the atoms' spheres, the states at the top are 74% V d and 13% O p, and those at the bottom 71% V d and 13% O p. In these runs r²SCAN's own gap is 1.18 eV. The electrons' permittivity ε∞, in the RPA on r²SCAN's orbitals, is 4.2 on the finest mesh. The quasiparticles' weights Z are 0.69 at the top and 0.70 at the bottom.", "Convergence: meshes of 4 and 16 k-points, with the screening and the empty bands cut off at 100 eV, put the two edge states 2.71 eV apart. Extrapolating the mesh changes that by 0.00 eV, and extrapolating the basis by −0.05 eV. These steps are numerical, and only their sum is G₀W₀'s gap. The basis's effect was found on a coarse mesh, with cutoffs of up to 390 eV, and carried to these states by a fit on their orbitals. The gap's numerical error is about ±0.10 eV, mostly from the basis.", "With spin–orbit coupling and the spins along c, the gap is 2.66 eV. The shifts are those of like states in PBEsol+U, at the edges' k-points and others near them in energy. They are found in a fixed potential, so any reordering of the d orbitals is left out. Self-consistent r²SCAN+U was tried first, but didn't finish, or didn't reach this state or find its like levels."]}, "run_times": {"this_property": ["Our DFT code, r²SCAN+U single point with band energies (16 atoms, 216 k-points, bands at 3 k-points, spin-polarised): 12 s on 16 vCPUs (AMD EPYC)."]}}